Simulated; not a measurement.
{"formula": "HfZr3Zn2", "space_group": "P4/mmm", "property": "orbital make-up of the electronic states", "method": {"name": "r²SCAN, with Löwdin's projections of the states", "program": "our DFT code", "known_error": "In our tests on 61 crystals, our DFT code and VASP agreed within 0.05 eV on a centre and 1 point on a share nine times in ten, but another choice of orbitals often changes a share by 10 to 60% of itself, and typically moves a centre by 0.1 eV, or by 0.3 for an early metal's d and 0.7 for a metal's p."}, "notes": ["Our DFT code projects the states on free atoms' orbitals, made orthogonal by Löwdin's method, and our own script averages over energy, so counts and shares are approximate.", "A shell's centre is the mean energy of the middle 80% of its filled states, over all its element's atoms, and its marks are the means around their 10% and 90% points. Its count includes its share of the bonds, so a formally empty shell has one too.", "In our tests against measurement (in arXiv:1505.05245 and arXiv:2007.11150), r²SCAN put the d states of Zn and Cd 1.6 to 3.2 eV too high.", "Energies are from the Fermi level, and states are counted down to −17 eV. A shell may have gaps between its marks, so its centre is a mean and needn't be a level. Weight in a distant band can pull a mark far out, and the centre too.", "Densities of states are of both spins, and are converged to about 5%, except beside narrow peaks and in dips. Those at the Fermi level are averaged over about 0.1 eV, so beside a steep edge they take in its tail.", "The rest of the states lies in shells that aren't named, such as most elements' outer s, or in no orbital, as between the atoms. Most metals' empty p shells aren't projected on, so their neighbours' counts and shares take in part of that weight.", "These states are calculated without spin–orbit coupling, which would split Hf 5d."], "values": {"filled_shells": {"Hf 5d": {"electrons_per_atom": 3.0, "centre_eV": -1.45, "lower_mark_eV": -2.9, "upper_mark_eV": -0.4}, "Zr 4d": {"electrons_per_atom": 3.4, "centre_eV": -1.58, "lower_mark_eV": -4.3, "upper_mark_eV": -0.3}, "Zn 3d": {"electrons_per_atom": 9.9, "centre_eV": -7.27, "lower_mark_eV": -7.4, "upper_mark_eV": -7.1}}, "states_at_the_fermi_level_per_eV_per_atom": 0.79, "mean_states_per_eV_per_atom_in_ranges_from_the_fermi_level": {"−1.5 to 0 eV": 0.94, "−0.3 to 0 eV": 0.68, "0 to 0.3 eV": 0.86, "0 to 1.5 eV": 0.83}, "shares_at_the_fermi_level_percent": {"Zr 4d": 66, "Hf 5d": 13, "the rest": 20}, "states_at_the_fermi_level_per_eV_per_atom_of_its_element": {"Hf 5d": 0.62, "Zr 4d": 1.05, "Zn 3d": 0.011}}, "structure": {"cell": {"a": 3.213, "c": 11.616}, "sites": [["Hf", "1a", 0, 0, 0], ["Zr", "1d", 0.5, 0.5, 0.5], ["Zr", "2h", 0.5, 0.5, 0.1877], ["Zn", "2g", 0, 0, 0.3462]], "relaxed_in": "r²SCAN", "starting_structure": "a calculated one from the Alexandria database"}, "ground_state": {"method": "r²SCAN", "program": "our DFT code", "energy_above_hull_meV_per_atom": 28, "magnetic_order": "none"}, "notes_on_the_results": {"notes": ["Within 1.5 eV of the Fermi level the density of states, per eV and atom and averaged over about 0.1 eV, is highest (1.53) at the upper end of that range. Within 1.5 eV of the Fermi level it is lowest (0.44) at +0.70 eV."]}, "run_times": {"this_property": ["Our DFT code, r²SCAN single point with density of states (6 atoms, 363 k-points, 2,400-point k-mesh for the density of states): 29 s on 4 vCPUs (AMD EPYC)."]}}